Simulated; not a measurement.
{"formula": "Sc0.7In1.3Si2O7", "space_group": "C2/m", "property": "random alloy", "of": {"alloy": "(Sc1-xInx)2Si2O7", "x": 0.65}, "method": {"name": "r²SCAN on a special quasirandom cell of 110 atoms, at 0 K and without the entropy of mixing; the gap is HSE06's without spin–orbit coupling, self-consistent on one k-point, plus what a dense mesh adds in the end members, and with degenerate band edges averaged", "program": "The DFT code, and icet 4.0 for the arrangement", "known_error": "In our tests on crystals other than halides to which it gave 4 to 6 eV, HSE06 missed 14 measured band gaps by 0.4 eV on average, nearly always too narrow, and 28 edges of absorption by as much, either way; in 15 alloys, mostly of tetrahedral semiconductors, its bowing was 0.2 eV off on average."}, "notes": ["In our tests two codes' mixing energies differed by up to 1.3 meV per atom, which here would be 0.03 eV in the interaction parameter.", "The distances are means over each shared site's 6 nearest atoms.", "Our list of phases has no other structure of this formula, so none was compared."], "structure": {"cell": {"a": 6.605, "b": 8.587, "c": 4.704, "beta": 102.8}, "sites": [[{"Sc": 0.35, "In": 0.65}, "4g", 0, 0.3084, 0], ["Si", "4i", 0.2213, 0, 0.4094], ["O", "2c", 0, 0, 0.5], ["O", "4i", 0.391, 0, 0.718], ["O", "8j", 0.2352, 0.1563, 0.2165]], "relaxed_in": "r²SCAN", "starting_structure": "one between the relaxed Sc2Si2O7 and In2Si2O7, both begun in the structure of Sc2Si2O7, which is a measured one from the Crystallography Open Database"}, "values": {"band_gap_eV": 5.26, "band_gap_with_spin_orbit_eV": 5.26, "gap_type": "direct", "valence_top_at": "Γ", "conduction_bottom_at": "Γ", "bowing_at_this_x_eV": 1.02, "end_members_gaps_in_this_structure_eV": {"Sc2Si2O7": 6.39, "In2Si2O7": 4.72}, "mixing_energy_meV_per_atom": 2.1, "interaction_parameter_eV_per_shared_site": 0.05, "formation_energy_eV_per_atom": -2.834, "density_g_per_cm3": 4.45, "volume_Å3_per_atom": 11.83, "volume_above_vegards_law_percent": 0.1, "mean_nearest_neighbour_distances_Å": {"Sc–O": 2.13, "In–O": 2.18}}, "ground_state": {"method": "r²SCAN", "program": "dft", "energy_above_hull_meV_per_atom": 2}, "notes_on_the_results": {"notes": ["The bowing is of the gap at Γ, which is 6.79 eV in Sc2Si2O7 and 4.79 in In2Si2O7.", "The structure is the supercell's average, in Sc2Si2O7's symmetry, and the atoms lie up to 0.09 Å from its sites. A learned potential took the relaxation's first steps, and DFT finished it.", "The formation energy is relative to tetragonal In, hcp Sc (ferromagnetic in r²SCAN, unlike the real metal; the moments lower it by about 40 meV per atom), diamond Si and O₂ molecules."]}, "run_times": {"this_property": ["r²SCAN single point, 7 runs (11 atoms): from 7 s (80 k-points, spin-polarised) to 17 s (288 k-points) on 4 vCPUs, summing to 83 s.", "r²SCAN relaxation, 4 runs (11 atoms): from 7 s (48 k-points, 2 steps) to 13 s (60 k-points, 7 steps) on 4 vCPUs, summing to 41 s.", "r²SCAN relaxation (110 atoms, 2×2×2 k-mesh, 4 steps): 81 s on 16 vCPUs (AMD EPYC).", "r²SCAN single point with band energies, 5 runs (11 atoms): from 3 s (80 k-points, bands at 11 k-points) to 14 s (80 k-points, bands at 145 k-points) on 4 vCPUs, summing to 42 s.", "r²SCAN single point with band energies, 2 runs: 6 s (11 atoms, 80 k-points, bands at 148 k-points) and 27 s (110 atoms, 1 k-point, bands at 8 k-points) on 16 vCPUs (AMD EPYC).", "The learned potential PET-MAD, first guess at the structure, which DFT may not use (11 atoms): 16 s on 4 vCPUs (AMD EPYC).", "The learned potential PET-MAD, relaxations of the shaken end members, with the choice of their supercell (110 atoms): 80 s on 4 vCPUs (AMD EPYC).", "HSE06 single point with band energies, 4 runs (11 atoms, bands at 6 k-points): from 10 s (48 k-points) to 16 s (10 k-points) on 16 vCPUs (AMD EPYC), summing to 53 s.", "icet and the learned potential PET-MAD, search for a special quasirandom structure, and its relaxation to start DFT from (110 atoms): 67 s on 4 vCPUs (AMD EPYC).", "r²SCAN+SOC single point with band energies, 2 runs (11 atoms, 10 k-points, bands at 6 k-points): 13 to 14 s each on 4 vCPUs (AMD EPYC).", "HSE06 single point with unfolded bands (110 atoms, 1 k-point, bands at 6 k-points): 24 min on 16 vCPUs (AMD EPYC).", "Together these used 7.6 vCPU-hours.", "Its runs, timed or not, include those on its pure end members."]}}